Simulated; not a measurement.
{"formula": "Mg2PdAu5", "space_group": "Pbam", "property": "orbital make-up of the electronic states", "method": {"name": "r²SCAN, with Löwdin's projections of the states", "program": "our DFT code", "known_error": "In our tests on 61 crystals, our DFT code and VASP agreed within 0.05 eV on a centre and 1 point on a share nine times in ten, but another choice of orbitals often changes a share by 10 to 60% of itself, and typically moves a centre by 0.1 eV, or by 0.3 for an early metal's d and 0.7 for a metal's p."}, "notes": ["Our DFT code projects the states on free atoms' orbitals, made orthogonal by Löwdin's method, and our own script averages over energy, so counts and shares are approximate.", "A shell's centre is the mean energy of the middle 80% of its filled states, over all its element's atoms, and its marks are the means around their 10% and 90% points. Its count includes its share of the bonds, so a formally empty shell has one too.", "Energies are from the Fermi level, and states are counted down to −12 eV. A shell may have gaps between its marks, so its centre is a mean and needn't be a level. Weight in a distant band can pull a mark far out, and the centre too.", "Densities of states are of both spins, and are converged to about 5%, except beside narrow peaks and in dips. Those at the Fermi level are averaged over about 0.1 eV, so beside a steep edge they take in its tail.", "These states are calculated without spin–orbit coupling, which would split Au 5d."], "caution": "Some of these results are doubtful; see the notes after them.", "structure": {"cell": {"a": 5.767, "b": 11.459, "c": 4.071}, "sites": [["Mg", "4g", 0.2431, 0.1218, 0], ["Pd", "2b", 0, 0, 0.5], ["Au", "2d", 0, 0.5, 0.5], ["Au", "4g", 0.2473, 0.8764, 0], ["Au", "4h", 0.0013, 0.7506, 0.5]], "relaxed_in": "r²SCAN", "starting_structure": "a calculated one from the Alexandria database"}, "values": {"filled_shells": {"Pd 4d": {"electrons_per_atom": 9.5, "centre_eV": -2.84, "lower_mark_eV": -5.3, "upper_mark_eV": -1.7}, "Au 5d": {"electrons_per_atom": 9.8, "centre_eV": -4.92, "lower_mark_eV": -6.6, "upper_mark_eV": -2.9}}, "states_at_the_fermi_level_per_eV_per_atom": 0.33, "mean_states_per_eV_per_atom_in_ranges_from_the_fermi_level": {"−1.5 to 0 eV": 0.24, "−0.3 to 0 eV": 0.31, "0 to 0.3 eV": 0.33, "0 to 1.5 eV": 0.29}, "shares_at_the_fermi_level_percent": {"Au 5d": 20, "Pd 4d": 11, "the rest": 69}, "states_at_the_fermi_level_per_eV_per_atom_of_its_element": {"Pd 4d": 0.28, "Au 5d": 0.11}}, "ground_state": {"method": "r²SCAN", "program": "our DFT code", "energy_above_hull_meV_per_atom": 14, "magnetic_order": "none"}, "notes_on_the_results": {"notes": ["Within 1.5 eV of the Fermi level the density of states, per eV and atom and averaged over about 0.1 eV, is highest (0.53) at the lower end of that range. Within 1.5 eV of the Fermi level it is lowest (0.14) at −0.70 eV.", "The rest of the states lies in shells that aren't named, such as most elements' outer s, or in no orbital, as between the atoms. At the Fermi level it is so large that the named shells are a poor description. Most metals' empty p shells aren't projected on, so their neighbours' counts and shares take in part of that weight."]}, "run_times": {"this_property": ["Our DFT code, r²SCAN single point with density of states (16 atoms, 162 k-points, 1,152-point k-mesh for the density of states): 37 s on 16 vCPUs (AMD EPYC)."]}}